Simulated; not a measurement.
{"formula": "Li2HfO3", "space_group": "C2/c", "property": "point defect", "of": {"defect": "Mg on Li's site", "site": ["Li", "4e", 0, 0.2407, 0.25]}, "method": {"name": "HSE06 supercell at one k-point, with the atoms held where r²SCAN left them after a search in PBEsol, and corrected for its size", "program": "VASP 6.6.1, with our DFT code for the band gap and the permittivities, and pydefect 0.10.1 for the correction"}, "notes": ["Charges from +1 to −1 were calculated, in a supercell of 96 atoms whose images lie 10.7 Å apart. There, at one mean-value k-point, away from Γ, VASP relaxed twelve defect structures with PBEsol, and then, with r²SCAN, the best at each charge that the defect held. A relaxation stops, often at its first step in the second functional, once it is predicted to gain under 4 meV more in the first or 8 meV in the second, and that gain is counted. One that runs out of steps may have up to 50 meV left. The size correction (after Kumagai and Oba) uses a static permittivity of 19 to 47 by axis. Of two sites it is on the one that is lowest at a charge of +1, by 0.14 eV in PBEsol. Its other charges were started only there, and on another site its levels may differ.", "Only the nearest neighbours are listed, so longer bonds may be left out.", "The remaining notes are on the crystal's structure and ground state.", "The gap in r²SCAN is typically 20 to 30% too narrow, by our tests."], "caution": "Some of these results are doubtful; see the notes after them.", "structure": {"cell": {"a": 5.363, "b": 8.967, "c": 5.359, "beta": 112.29}, "sites": [["Li", "4e", 0, 0.2407, 0.25], ["Li", "4e", 0, 0.9249, 0.25], ["Hf", "4e", 0, 0.5913, 0.25], ["O", "4c", 0.25, 0.25, 0], ["O", "8f", 0.2298, 0.4243, 0.5135]], "relaxed_in": "r²SCAN", "starting_structure": "a calculated one from the Materials Cloud three-dimensional crystals database, as copied in the data set Massive Atomic Diversity"}, "values": {"host_band_gap_eV": 6.02, "stable_charges": [1, 0], "further_charges_may_be_stable": true, "transition_levels": [{"charges": "+1/0", "above_valence_band_eV": null, "below_conduction_band_eV": null}]}, "ground_state": {"method": "r²SCAN", "program": "our DFT code", "energy_above_hull_meV_per_atom": 0, "magnetic_order": "none"}, "notes_on_the_results": {"notes": ["VASP then ran HSE06 on two of the defect's structures and on the perfect cell, with the atoms held. Those are the states that were stable in r²SCAN or might become so, and the hybrid hasn't tested any other charge. The valence-band top is the perfect cell's highest level, moved by r²SCAN's step from its k-point to the true top, and the gap of 6.0 eV is HSE06's by our DFT code. These values leave out spin–orbit coupling, which narrows the ground state's gap by 0.02 eV.", "As the Fermi level rises through the gap, the defect's charge goes from +1 to 0. (+1/0) isn't settled: at a charge of 0, the study in r²SCAN, with self-interaction taken out, traps its electron, and the hybrid binds it less than that study does, and by under 0.6 eV if at all, on a structure from that study. It isn't known whether the defect can turn negative.", "Counting from the valence-band top, the study from r²SCAN's energies, in the same gap, has (+1/0) at 5.41 eV. That study's energy at a charge of 0 isn't plain r²SCAN's, whose self-interaction tends to spread a carrier. The trapped electron's energy is taken from its orbital, as calculated in the same structure without that carrier.", "At a charge of +1, it has 6 O at 2.09 to 2.15 Å, where Li had 6 O at 2.12 to 2.23 Å.", "With self-interaction taken out, the study in r²SCAN traps an electron 0.60 eV from the conduction-band bottom, at a charge of 0. Methods can differ by half an eV or more on such a carrier, even on one structure.", "At a charge of −1 the extra electrons spread widely from each of the search's usual starting structures that settled in PBEsol, whose conduction band lies too low. So four distorted starting structures were relaxed again at a k-point where that band lies 0.08 eV higher. The lowest structure that kept those electrons localised was relaxed in r²SCAN at the usual k-point, and kept them there too.", "These further numbers aren't settled. A state at a charge of 0 isn't counted, since a carrier is bound less than in r²SCAN with its self-interaction taken out. If it is counted, then by HSE06's own states, at +1 and 0, (+1/0) lies 0.01 eV inside the conduction band.", "No starting structure put a second electron into the first one's distortion, so a state with two may lie lower than any here, which would deepen its level or add one.", "HSE06 often makes so wide a gap too narrow, by a few tenths of an eV or, in the widest, by over 2 eV, so levels may lie further from one edge or both than is given, and one just inside the true gap may be missed."], "on_the_method": {"known_error": "Twenty donors' levels were 0.13 eV from measured ones on average, but the eight deeper than 0.1 eV were 0.3 off and the worst 1.2."}}, "run_times": {"this_property": ["Our DFT code, r²SCAN single point (12 atoms, 84 k-points): 6 s on 4 vCPUs (Intel Xeon 6975P-C).", "Our DFT code, HSE06 single point with band energies (12 atoms, 60 k-points, bands at 3 k-points): 42 s on 16 vCPUs (Intel Xeon).", "Our DFT code, r²SCAN single point with band energies (12 atoms, 180 k-points, bands at 4 k-points): 26 s on 4 vCPUs (Intel Xeon 6975P-C).", "Our DFT code, r²SCAN DFPT Γ-point phonons, permittivity and Born charges with their ground state (12 atoms, 84 k-points, further k-points of its own for the field's response): 33 s on 4 vCPUs (AMD EPYC 9R45).", "pydefect, finite-size charge corrections, 21 runs: 1 to 7 s each on 4 vCPUs, summing to 71 s.", "Its runs, timed or not, include those on the perfect crystal, and the semilocal search for the defect's structures."]}}